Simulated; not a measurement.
{"formula": "Pd5Te2", "space_group": "C2/c", "property": "electric field gradients and quadrupole couplings", "method": {"name": "r²SCAN", "program": "our DFT code", "known_error": "In our tests on 74 crystals, 83 quadrupole couplings of various elements lay typically 10% from the measured ones, and within 25% four times in five, though small ones can be far off."}, "notes": ["The gradients are for atoms at rest. Vzz is the tensor's principal value of largest size. A coupling is the size of eQVzz/h, for the isotope's tabulated quadrupole moment Q (Stone, IAEA, INDC(NDS)-0833, 2021). A site's number counts its element's sites in the structure's order.", "Spin–orbit coupling is left out, which can move the gradients at and beside Te. In our tests it moved some heavy elements' by next to nothing, and Bi's in Bi₂Se₃ by over half."], "caution": "Some of these results are doubtful; see the notes after them.", "structure": {"cell": {"a": 12.973, "b": 4.907, "c": 8.028, "beta": 93.43}, "sites": [["Pd", "4e", 0, 0.1207, 0.25], ["Pd", "8f", 0.0729, 0.389, 0.8931], ["Pd", "8f", 0.2096, 0.2849, 0.1735], ["Te", "8f", 0.1288, 0.2065, 0.6014]], "relaxed_in": "r²SCAN", "starting_structure": "a calculated one from the Alexandria database"}, "values": {"sites": {"Pd1": {"Vzz_1e21_V_per_m2": 6.65, "asymmetry": 0.09, "Vzz_axis": "at 38° to its shortest bond (to Te)", "isotope": "105Pd", "quadrupole_coupling_size_MHz": 106, "highest_NQR_line_MHz": 31.8}, "Pd2": {"Vzz_1e21_V_per_m2": -3.63, "asymmetry": 0.16, "Vzz_axis": "towards a neighbouring Pd", "isotope": "105Pd", "quadrupole_coupling_size_MHz": 58.0, "highest_NQR_line_MHz": 17.3}, "Pd3": {"Vzz_1e21_V_per_m2": 2.39, "asymmetry": 0.94, "Vzz_axis": "along its bonds to Pd and Te", "isotope": "105Pd", "quadrupole_coupling_size_MHz": 38.2, "highest_NQR_line_MHz": 10.2}, "Te": {"Vzz_1e21_V_per_m2": 6.42, "asymmetry": 0.42}}}, "ground_state": {"method": "r²SCAN", "program": "our DFT code", "energy_above_hull_meV_per_atom": 40, "magnetic_order": "none"}, "notes_on_the_results": {"notes": ["By Löwdin's projections, Pd1's d orbitals hold 9.43 electrons, and dxy + dx²−y² − (dxz + dyz)/2 − dz² is +0.13, with z along the axis of Vzz; Pd2's d orbitals hold 9.41 electrons, and dxy + dx²−y² − (dxz + dyz)/2 − dz² is −0.16, with z along the axis of Vzz; Pd3's d orbitals hold 9.42 electrons, and dxy + dx²−y² − (dxz + dyz)/2 − dz² is +0.10, with z along the axis of Vzz. These counts move charge from anions to cations, so they compare only between sites with like neighbours, and to about 0.03 electron. A positive imbalance makes Vzz more positive, but uneven p orbitals, which aren't counted, often outweigh it.", "The gradient at Pd1, Pd2 and Pd3 is what is left of large parts that cancel. In our repeats of gradients over 0.3 × 10²¹ V/m² that passed our other checks, our DFT code's and VASP's sizes differed by over a quarter at 3 of 36 sites of Pd and 12 of 55 of Pt.", "At Te, a coarser mesh of k-points may change the gradient by up to a quarter, or by 0.04 × 10²¹ V/m² where it is small.", "Where the asymmetry is near 1, Vzz's sign and axis say little.", "The remaining notes are on the crystal's structure and ground state.", "Another structure of this formula, one from OQMD in space group C2/m, lies 8 meV per atom below the crystal."]}, "run_times": {"this_property": ["Our DFT code, r²SCAN single point with electric field gradients, 2 runs (14 atoms): 18 s (360 k-points) and 37 s (750 k-points) on 16 vCPUs (AMD EPYC).", "Our DFT code, r²SCAN single point (14 atoms, 360 k-points): 29 s on 16 vCPUs (AMD EPYC).", "Together these used 22 vCPU-minutes."]}}